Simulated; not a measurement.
{"title": "On W(110) with an adatom, one W atom takes 4 CO", "sort": "ligands on a metal's adatom", "process": "A model of a step in thermal atomic layer etching. Materials and reagents are varied systematically, so this pair needn't be a known or workable etch.", "surface": "W(110) with an adatom. The reacting atom is the added W. It starts with 4 W as neighbours.", "notation": "Each energy is that of its equation's right side less the left, so it's negative where energy is released. What isn't in square brackets is a gas.", "series": [{"series": "On metals with an adatom, a metal atom takes 4 CO", "what_changes": "the surface", "here": "W(110) with an adatom"}, {"series": "On a body-centred cubic metal's (110) face with an adatom, a metal atom takes 4 CO", "what_changes": "the metal", "here": "W"}, {"series": "On W(110) with an adatom, one W atom takes one CO after another", "what_changes": "their number", "here": 4}], "method": {"slab": "The slab was cut from the crystal at r²SCAN+rVV10's lattice, with 3 atomic layers, of which the lowest is held at the bulk's places. One further atom sits where the crystal would go on. For this record DFT relaxed all but the 25 held atoms of the slab's 76 (W₇₆), in a periodic cell of 15.81 by 13.69 Å at 55° (1.77 nm²) that is 25 Å high.", "dft": "Plane-wave PAW DFT in our DFT code, with a cutoff of 570 eV (around which the plane waves fade out), a 3×3 mesh of k-points centred on Γ, Gaussian smearing of 0.1 eV and a dipole correction. Each gas is one molecule in a box, at the same cutoff. Structures were converged on r²SCAN+rVV10's own forces, to 0.03 eV/Å unless a doubt says otherwise, by our optimiser, in which a learned potential only chooses the next point. Each energy is then a single point with a search for lower electronic states, magnetic ones included. The values in rev-vdW-DF2 and RPBE are such single points on r²SCAN+rVV10's structures, and not those methods' own minima or saddles. RPBE has no dispersion term, so can put a state that dispersion binds, as it does a large adsorbed molecule, far too high.", "search": "Each changed surface was searched with the potential PET-MAD-S 1.6, learned from r²SCAN without spin, with D3(BJ) added, in 144 to 192 relaxations from random starts, short hot dynamics and ligands placed anew. The lowest forms were then annealed and ranked again by a second learned potential, for further starts. Only forms in which every ligand is whole and bonded to the reacting atom, and no other metal atom has moved by over 1.6 Å, were counted. Each ligand also had to be no more than 0.3 Å further from the adatom than from the terrace, unless DFT left it with a short bond to the adatom. More starts were then made from these states' forms and their relatives' (with other ligands, or more or fewer, on this slab or a like one), and most were first relaxed and ranked with a second learned potential. Such a start led DFT to the given form of [the surface with 4 CO on its W atom]. This record's counts and times leave out that ranking, and the starts that weren't kept. Molecules' shapes and spins were searched with the learned potential OrbMol-v2. DFT relaxed the lowest one or few of each, and its own lowest is given. A lower form may exist.", "crystal": "The bulk crystal is W in the space group Im-3m, relaxed in r²SCAN+rVV10, with a 21×21×21 mesh of k-points."}, "known_errors": ["This sort of step hasn't been checked against measurements on surfaces.", "A search with twice the effort and another seed led DFT to a form of one of the changed surfaces over 0.1 eV lower in 11 of 46 repeated cases (by up to 1.33 eV). Those repeats were made without any deeper search. On halides, slabs with 1.5 to 2.1 times the atoms changed 12 cases' energies by 0.076 eV on average (2.1% of their mean size), and by at most 0.22. VASP, on the same structures and where it found the same total moments, changed 26 cases' energies by 0.035 eV on average (1.3% of their mean size), and by at most 0.18. A finer k-mesh changed 24 cases' energies by 0.007 eV on average (0.2% of their mean size), and by at most 0.08.", "Molecules and crystals passed our check of the changes between like cases, against measured or tabulated enthalpies, which include the vibrations that these energies lack. r²SCAN+rVV10's mean errors, with their shares of the enthalpies' mean size, were 0.17 eV (5%) for 19 sublimations of halides, 0.10 eV (9%) for 13 gaseous dimers and adducts, 0.31 eV (33%) for 9 gas reactions that each exchange two to four F for Cl (half of it from InF₃ alone) and 0.33 eV (35%) for 4 reactions that form gaseous acetylacetonates. In the first two groups its values mostly lie above the enthalpies. On r²SCAN+rVV10's structures the four shares were 4, 8, 50 and 52% in HSE06-D3(BJ); 11, 10, 39 and 46% in rev-vdW-DF2; 43, 42, 41 and 53% in RPBE; 4, 5, 35 and 24% in ωB97M-V.", "No carbonyl was checked against measurements, and these methods may all bind CO far too strongly. The hybrids bind two CO to gaseous CoCl₂, NiCl₂ and CuCl 24 to 59% more weakly than r²SCAN+rVV10 does.", "Energies are electronic ones, extrapolated to no smearing, with no zero-point, thermal or entropy terms and no spin–orbit coupling. They hold for this slab and coverage, and the slab's size wasn't varied for this case.", "These are differences between minima. No barrier was calculated, nor any decomposition of the ligands, and each gas is the one written molecule, though some would condense or form larger ones."], "values": [{"quantity": "energy to take up the last ligand", "definition": "[the surface with 3 CO on its W atom] + CO → [the surface with 4 CO on its W atom]", "eV": {"r²SCAN+rVV10": -2.3, "rev-vdW-DF2": -2.15, "RPBE": -1.45}, "agreement": "The 2 methods with dispersion agree on the sign, and span 0.15 eV, or 7% of r²SCAN+rVV10's value. RPBE, without dispersion, has the same sign as r²SCAN+rVV10."}, {"quantity": "energy for the atom to leave with its ligands", "definition": "[the surface with 4 CO on its W atom] → [the surface without its W atom] + W(CO)₄", "eV": {"r²SCAN+rVV10": 7.98, "rev-vdW-DF2": 7.37, "RPBE": 4.85}, "agreement": "The 2 methods with dispersion agree on the sign, and span 0.61 eV, or 8% of r²SCAN+rVV10's value. RPBE, without dispersion, has the same sign as r²SCAN+rVV10."}, {"quantity": "energy of the whole removal from this site", "definition": "[the starting surface] + 4 CO → [the surface without its W atom] + W(CO)₄", "eV": {"r²SCAN+rVV10": -1.99, "rev-vdW-DF2": -1.82, "RPBE": -1.77}, "agreement": "The 2 methods with dispersion agree on the sign, and span 0.17 eV, or 9% of r²SCAN+rVV10's value. RPBE, without dispersion, has the same sign as r²SCAN+rVV10."}, {"quantity": "energy of the whole removal from the bulk crystal", "definition": "[one W atom's share of the bulk crystal] + 4 CO → W(CO)₄", "eV": {"r²SCAN+rVV10": -0.81, "rev-vdW-DF2": -0.83, "RPBE": -0.83}, "agreement": "The 2 methods with dispersion agree on the sign, and span 0.02 eV, or 2% of r²SCAN+rVV10's value. RPBE, without dispersion, has the same sign as r²SCAN+rVV10."}], "notes": ["In the search for the surface with 3 CO on its W atom, the learned potential met a form 1.61 eV below its own lowest, in which a ligand broke up or bonded to another atom than a metal's, and which DFT didn't calculate. That form was passed over, so the state may be metastable.", "With 3 CO, a ligand lies over 0.3 Å nearer to a terrace atom than to the adatom, but still has a bond to both.", "In the surface with 3 CO on its W atom one CO has a Bader charge of -1.5, so the surface has reduced it, and it's no longer a plain neutral donor.", "With 3 CO, a CO is bound side-on, by its O too.", "With 4 CO, a ligand lies over 0.3 Å nearer to a terrace atom than to the adatom, but still has a bond to both.", "In the surface with 4 CO on its W atom one CO has a Bader charge of -1.3, so the surface has reduced it, and it's no longer a plain neutral donor.", "With 4 CO, a CO is bound side-on, by its O too."], "states": {"about": "All of these are r²SCAN+rVV10's, unless a key names another method. An atom's number is its place in the cell, and a bonded neighbour is any atom within about 1.3 times the sum of the covalent radii. Where a molecule has no bound empty level, its LUMO is a state of its box. A d band's centre is taken from 10 eV below the Fermi level to 5 eV above. The dipole is the whole cell's, and is positive where its positive end is on top. Numbers differ from state to state. Positions are those of the reacting atom, its ligands and their bonded neighbours, or of the atoms around a vacancy, with the vacuum along +z.", "each": [{"state": "the starting surface", "formula": "W₇₆", "bonded_neighbours_Å": {"W76": "W63 2.44, W64 2.44, W59 2.77, W68 2.77"}, "bonds_that_tie_it_to_the_surface_Å": {"W76": [2.44, 2.44, 2.77, 2.77]}, "bader_charges_e": {"W76": -0.19}, "work_function_eV": 4.59, "d_band_centres_from_the_fermi_level_eV": {"W76": 0.05}, "dipole_e_Å": 0.34, "positions_Å": "W59 11.06 2.30 10.45; W63 9.45 4.47 10.34; W64 12.68 4.47 10.34; W68 11.06 6.64 10.45; W76 11.06 4.47 12.17"}, {"state": "the surface with 3 CO on its W atom", "formula": "W₇₆C₃O₃", "other_starts_relaxed_by_dft_lie_higher_by_eV": [0.14, 0.23, 0.66], "bonded_neighbours_Å": {"W76": "C81 2.08, C79 2.10, C77 2.50, O78 2.11, W63 2.55, W64 2.56, W59 2.94, W68 3.04"}, "bonds_that_tie_it_to_the_surface_Å": {"W76": [2.55, 2.56, 2.94, 3.04]}, "ligands'_bonds_to_metal_atoms_Å": ["CO: C77–W58 2.02, C77–W63 2.35, C77–W76 2.50, O78–W76 2.11", "CO: C79–W64 2.27, C79–W68 2.15, C79–W69 2.37, C79–W76 2.10, O80–W69 2.00", "CO: C81–W59 2.11, C81–W60 2.30, C81–W64 2.28, C81–W76 2.08, O82–W60 2.04"], "rise_from_its_starting_place_Å": 0.14, "bader_charges_e": {"W76": 1.04, "C77": 0.13, "C79": -0.37, "C81": -0.28, "sum over the ligands": -3.91}, "work_function_eV": 4.95, "d_band_centres_from_the_fermi_level_eV": {"W76": -0.56}, "dipole_e_Å": -0.01}, {"state": "the surface with 4 CO on its W atom", "formula": "W₇₆C₄O₄", "other_starts_relaxed_by_dft_lie_higher_by_eV": [0.72, 0.73, 0.75, 0.76, 1.01], "bonded_neighbours_Å": {"W76": "C83 2.10, C79 2.10, C77 2.46, C81 2.47, O82 2.13, O78 2.13, W64 2.61, W63 2.61, W68 2.96, W59 2.99"}, "bonds_that_tie_it_to_the_surface_Å": {"W76": [2.61, 2.61, 2.96, 2.99]}, "ligands'_bonds_to_metal_atoms_Å": ["CO: C77–W59 2.19, C77–W60 2.15, C77–W64 2.43, C77–W76 2.46, O78–W76 2.13", "CO: C79–W63 2.20, C79–W67 2.30, C79–W68 2.34, C79–W76 2.10, O80–W67 2.04", "CO: C81–W58 2.15, C81–W59 2.19, C81–W63 2.43, C81–W76 2.47, O82–W76 2.13", "CO: C83–W64 2.20, C83–W68 2.35, C83–W69 2.30, C83–W76 2.10, O84–W69 2.05"], "rise_from_its_starting_place_Å": 0.15, "bader_charges_e": {"W76": 1.42, "C77": -0.03, "C79": -0.2, "C81": -0.03, "C83": -0.19, "sum over the ligands": -4.97}, "work_function_eV": 5.17, "d_band_centres_from_the_fermi_level_eV": {"W76": -0.61}, "dipole_e_Å": -0.23, "positions_Å": "W58 7.91 2.26 10.42; W59 11.06 2.20 10.34; W60 14.22 2.26 10.42; W63 9.46 4.46 10.26; W64 12.67 4.46 10.26; W67 7.93 6.69 10.56; W68 11.07 6.74 10.45; W69 14.20 6.69 10.55; W76 11.07 4.44 12.32; C77 12.63 2.60 11.82; O78 12.43 2.98 13.04; C79 9.53 5.83 11.96; O80 8.53 6.50 12.50; C81 9.50 2.60 11.82; O82 9.70 2.98 13.04; C83 12.61 5.83 11.97; O84 13.60 6.50 12.50"}, {"state": "CO", "formula": "CO", "bader_charges_e": {"C1": 1.21}}, {"state": "the surface without its W atom", "formula": "W₇₅", "work_function_eV": 4.94, "dipole_e_Å": 0.0}, {"state": "W(CO)₄", "formula": "WC₄O₄", "other_starts_relaxed_by_dft_lie_higher_by_eV": [0.0, 1.11], "bonded_neighbours_Å": {"W1": "C4 1.91, C2 1.91, C6 2.03, C8 2.03"}, "bader_charges_e": {"W1": 1.41, "C2": 0.82, "C4": 0.82, "C6": 0.83, "C8": 0.83}, "homo_lumo_gap_eV": {"r²SCAN+rVV10": 2.11}, "positions_Å": "W1 8.26 9.35 8.30; C2 7.83 7.58 8.87; O3 7.57 6.50 9.21; C4 9.39 8.58 6.97; O5 10.08 8.10 6.17; C6 6.72 9.29 6.99; O7 5.88 9.18 6.22; C8 9.84 9.36 9.59; O9 10.74 9.29 10.29"}]}, "run_times": ["r²SCAN+rVV10 relaxation in our DFT code, with the learned potential PET-MAD choosing the steps, 11 runs (76 to 84 atoms): 508 to 1,818 s each on 32 vCPUs (AMD EPYC, AMD EPYC 9755, Intel Xeon).", "r²SCAN+rVV10 single point in our DFT code, with a search for lower electronic states, 11 runs (76 to 84 atoms): 635 to 2,180 s each on 32 vCPUs (AMD EPYC, AMD EPYC 9755, Intel Xeon).", "rev-vdW-DF2 single point in our DFT code, with a search for lower electronic states, 2 runs (75 to 76 atoms): 688 to 737 s each on 16 vCPUs (AMD EPYC 9755, Intel Xeon).", "RPBE single point in our DFT code, with a search for lower electronic states, 2 runs (75 to 76 atoms): 430 to 644 s each on 16 vCPUs (AMD EPYC, Intel Xeon 6975P-C).", "search for low forms with the learned potential PET-MAD and D3(BJ), 5 runs (75 to 84 atoms): 729 to 1,509 s each on 16 vCPUs (AMD EPYC).", "anneals by molecular dynamics, and relaxations with a learned potential, and not DFT, 3 runs (75 to 84 atoms): 35 to 152 s each on one shared H100.", "rev-vdW-DF2 single point in our DFT code, with a search for lower electronic states, 2 runs (82 to 84 atoms): 357 to 422 s each on 32 vCPUs (AMD EPYC, AMD EPYC 9755).", "RPBE single point in our DFT code, with a search for lower electronic states, 2 runs (82 to 84 atoms): 278 to 448 s each on 32 vCPUs (AMD EPYC, AMD EPYC 9755).", "search for a molecule's low forms with the learned potential OrbMol-v2, 2 runs (3 to 9 atoms): 7 to 78 s each on 8 vCPUs (AMD EPYC, Intel Xeon).", "r²SCAN+rVV10 relaxation of a molecule in our DFT code, with the learned potential OrbMol-v2 choosing the steps, 4 runs (2 to 9 atoms): 11 to 531 s each on 16 vCPUs (AMD EPYC, Intel Xeon).", "r²SCAN+rVV10 single point of a molecule in our DFT code, with a search for lower electronic states, 2 runs (2 to 9 atoms): 36 to 120 s each on 8 vCPUs (AMD EPYC, AMD EPYC 9755).", "rev-vdW-DF2 single point of a molecule in our DFT code, with a search for lower electronic states, 2 runs (2 to 9 atoms): 18 to 38 s each on 8 vCPUs (AMD EPYC, AMD EPYC 9755).", "RPBE single point of a molecule in our DFT code, with a search for lower electronic states, 2 runs (2 to 9 atoms): 11 to 29 s each on 8 vCPUs (AMD EPYC, AMD EPYC 9755).", "r²SCAN+rVV10 relaxation in our DFT code, with the learned potential PET-MAD choosing the steps (75 atoms): 253 s on 16 vCPUs (Intel Xeon).", "r²SCAN+rVV10 single point in our DFT code, with a search for lower electronic states (75 atoms): 1,150 s on 16 vCPUs (AMD EPYC).", "r²SCAN+rVV10 single point of a molecule in our DFT code, with a search for lower electronic states, 2 runs (9 atoms): 97 to 159 s each on 16 vCPUs (Intel Xeon).", "r²SCAN+rVV10 single point of the bulk crystal in our DFT code, with a search for lower electronic states (1 atoms): 7 s on 16 vCPUs (Intel Xeon 6975P-C).", "rev-vdW-DF2 single point of the bulk crystal in our DFT code, with a search for lower electronic states (1 atoms): 9 s on 16 vCPUs (Intel Xeon 6975P-C).", "RPBE single point of the bulk crystal in our DFT code, with a search for lower electronic states (1 atoms): 7 s on 16 vCPUs (Intel Xeon 6975P-C)."]}